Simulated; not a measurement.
{"film": "amorphous GeSe₂", "gas": "NH₃", "bond": "Ge–Se", "reaction": "Ge–Se + NH₃ → Ge–NH₂ + H–Se", "method": "Plane-wave PAW DFT in VASP 6.6.1, at Γ, in fixed periodic cells with one molecule and no spin. The learned potential PET-MAD, with D3(BJ), proposed paths from each bond's roomiest sides, chose the bonds that DFT repeats, and chose the optimiser's steps. r²SCAN+rVV10 converged every minimum and saddle on its own forces at 400 eV, and relaxed down both sides of each saddle. Vibrations, and the energies that an outcome or a doubt quotes, are also at those settings. The other energies are single points at those structures, at 600 eV and with harder PAW datasets for most non-metals, in r²SCAN+rVV10, r²SCAN, rev-vdW-DF2 and PBE0-D3(BJ), of which the last three may prefer other structures. The top and the products were also tried as a triplet and with opposed spins, in r²SCAN+rVV10.", "cells": "The film is modelled by 6 periodic cells, with no surface, which were chosen from 10 for a low energy and a wide gap. First a learned NEP potential quenched them from the melt at a median of about 0.5 K/ps under 0.3 GPa, and the learned PET-MAD-S 1.6 annealed those. r²SCAN, in an earlier build of our DFT code, then aged each by keeping whichever of over 100 local disturbances lowered it, and r²SCAN+rVV10 relaxed it to zero stress. This record uses 3 of them, with their atoms relaxed again in VASP.", "atoms_in_a_cell": {"Ge": 34, "Se": 68}, "check_against_measurements": "These reactions missed our check against the literature, which is thin, and covers only H₂O and H₂ at Si–O, Ge–O, Si–Si and Si–N. With zero-point energies, r²SCAN+rVV10's lowest energies of reaction were 0.5 to 1.6 eV under four measured enthalpies, in silica, a sodium silicate and amorphous silicon, with one sign right. That mean error of 1.1 eV, or 530% of their size, misses both our first mark of 35% and the looser 0.3 eV that replaced it. Looking afterwards, we found each measured value between our lowest and typical ones, so these quickly made cells' most strained bonds are probably weaker than those that such measurements see. Only two of three measured orders were right, as H₂ came out harder to free from silicon than from its nitride. Two barriers met their mark of 25% on average, which says little: H₂'s release from silicon was 36% too high, and SiO₂'s typical barrier for H₂O matched a value that a model only extrapolates from the growth of cracks.", "known_errors": "In 14 such reactions of small molecules, all four functionals put the top too low against CCSD(T), by 0.16 to 0.23 eV on average (12 to 18%). So their agreement doesn't bound the error, and a rate may be 10³ to 10⁴ times too high at 25 °C, though tunnelling would raise the true one. Their energies of reaction were 0.03 to 0.05 eV off (4 to 8%). At 26 bonds in films, none of them a sulphide or selenide, our second DFT code agreed in r²SCAN+rVV10 to about 0.01 eV (1 to 2%). So did a 2×2×2 mesh, but for In₂O₃ and silicon's Si–Si, where it was 0.05 to 0.08 eV higher (3 to 13%). The search can miss the molecule's lowest pose near a bond, which leaves a barrier too low. The rest is by the learned potential. In a cell twice as wide, tops moved by 0.05 eV on average (3%) and products by 0.08 eV (13%), mostly down. The choice of random bonds leaves a typical value unsure by about 0.2 eV (11% of a top, and 27% of an energy of reaction), and a lowest value depends on these cells' few most strained bonds. In eight cases of silicon's compounds with no metal, a search with twice the effort moved no lowest or median top or energy of reaction by over 0.07 eV (7% of their mean size).", "definitions": "The molecule H–Y splits across one of the film's bonds M–X, to give M–Y and X–H. Here M is Ge, X is Se, and Y is the molecule's N. Energies over the free gas include the strain of making room in a cell of fixed volume, which a surface would spare, and which can outweigh the bonds' own energies in a dense film or for a large molecule. The molecule reacts alone, inside the film. A second molecule, a surface, a charge or a radical can lower the barrier greatly. Other reactions, as where H goes to an atom that isn't bonded to M, weren't searched, and may be easier or end lower. These products too may lie lower once they have moved further apart. The top is the path's highest saddle, and the barrier counts from the lowest minimum found before it, which is usually the intact molecule near the bond or bound to M. Its way through the film to that minimum isn't included, and may be the slower step. The potential also proposed other forms of the molecule and of the products near the path's two ends, and the ways between those and the path weren't followed. The energy of reaction is that of the products' lowest form found. Where the film relaxed lower once the gas was taken away, energies count from that. Rates are for one bond, by harmonic transition-state theory, with no tunnelling or back reaction. Only the molecule, M, X and X's own H vibrate, none more softly than 60 cm⁻¹. A prefactor goes with the barrier as given, and so holds the zero-point term. The rate at 1 bar is the rate once there times the chance that a molecule is there, in equilibrium with an ideal gas, and free energies have each gas at 1 bar. The film needn't last at these temperatures.", "search": "The cells have 393 such bonds. The potential searched 24 at random, and 24 more whose tops or products were their cell's lowest in a quicker look at the rest. At the random ones it found a saddle at 16, products that didn't last at 6, other bonds reacting too or instead at 1 and no path at 1. Those counts aren't DFT's. At each bond with a barrier the potential then tried eight more poses of the intact molecule, and any in which the film had moved far or settled was passed over. DFT relaxed the lowest if it looked likely to add at least 0.08 eV and a tenth to the barrier, beyond any lasting change of the film at the path's start. ", "summary_eV": {"the lowest top over the free gas": {"r²SCAN+rVV10": 0.27, "r²SCAN": 0.47, "rev-vdW-DF2": 0.3, "PBE0-D3(BJ)": 0.29, "note": "The path's stretches weren't all joined by saddles' own descents, so it may have a further hump."}, "the barrier at the bond with the lowest top": {"r²SCAN+rVV10": 0.8, "r²SCAN": 0.78, "rev-vdW-DF2": 0.82, "PBE0-D3(BJ)": 0.77, "note": "The path's stretches weren't all joined by saddles' own descents, so it may have a further hump."}, "the lowest energy of reaction": {"r²SCAN+rVV10": 0.0, "r²SCAN": 0.22, "rev-vdW-DF2": 0.11, "PBE0-D3(BJ)": 0.0}, "a typical top over the free gas": {"r²SCAN+rVV10": 1.2, "r²SCAN": 1.43, "rev-vdW-DF2": 1.15, "PBE0-D3(BJ)": 1.22, "note": "It's over 3 bonds. A doubt at one of them: The path's stretches weren't all joined by saddles' own descents, so it may have a further hump. The path's own end is only 0.02 eV under its top, so the way on to the products' lowest form may pass higher. A doubt at one of them: The path's own end is only 0.09 eV under its top, so the way on to the products' lowest form may pass higher."}, "a typical barrier": {"r²SCAN+rVV10": 1.55, "r²SCAN": 1.57, "rev-vdW-DF2": 1.47, "PBE0-D3(BJ)": 1.58, "note": "It's over 3 bonds. A doubt at one of them: The path's stretches weren't all joined by saddles' own descents, so it may have a further hump. The path's own end is only 0.02 eV under its top, so the way on to the products' lowest form may pass higher. A doubt at one of them: The path's own end is only 0.09 eV under its top, so the way on to the products' lowest form may pass higher."}, "a typical energy of reaction": {"r²SCAN+rVV10": 0.82, "r²SCAN": 1.06, "rev-vdW-DF2": 0.82, "PBE0-D3(BJ)": 0.81, "note": "It's over 3 bonds."}}, "methods_agree_on": {"the sign of the lowest energy of reaction": true, "the sign of a typical energy of reaction": true, "the order of the bonds' tops": true, "the order of their energies of reaction": true}, "bonds": [{"cell": 1, "atoms_M_and_X": [10, 76], "chosen_for": "being typical", "no_result": "r²SCAN+rVV10 gave no result here. The search hadn't ended after 85 DFT calculations."}, {"cell": 2, "atoms_M_and_X": [19, 52], "chosen_for": "a low top", "outcome": "The path has one saddle. The products' lowest form is 0.06 eV under the path's own end.", "over_the_free_gas_and_the_bare_film_eV": {"before the top": {"r²SCAN+rVV10": -0.53, "r²SCAN": -0.31, "rev-vdW-DF2": -0.52, "PBE0-D3(BJ)": -0.48}, "top": {"r²SCAN+rVV10": 0.27, "r²SCAN": 0.47, "rev-vdW-DF2": 0.3, "PBE0-D3(BJ)": 0.29}, "products": {"r²SCAN+rVV10": 0.19, "r²SCAN": 0.39, "rev-vdW-DF2": 0.2, "PBE0-D3(BJ)": 0.2}}, "barrier_eV": {"r²SCAN+rVV10": 0.8, "r²SCAN": 0.78, "rev-vdW-DF2": 0.82, "PBE0-D3(BJ)": 0.77}, "r²SCAN+rVV10": {"zero-point_energies_to_add_eV": {"before the top": 0.1, "top": -0.05, "products": -0.03}, "top's_imaginary_wavenumber_with_the_rest_of_the_film_held_per_cm": 240, "bare_film": {"M's_neighbours_Å": "Se 2.36, Se 2.38, Se 2.38, Se 2.40", "X's_neighbours_Å": "Ge 2.40, Ge 2.40", "angles_at_X_from_M_degrees": [79], "distances_Å": {"M–X": 2.4}, "Bader_charges": {"M": 0.99, "X": -0.5}, "gap_at_Γ_eV": {"r²SCAN+rVV10": 1.28, "PBE0-D3(BJ)": 2.39}}, "before the top": {"distances_Å": {"M–X": 2.42, "M–Y": 2.27, "Y–H": 1.02, "X–H": 3.08}, "Bader_charges": {"M": 1.13, "X": -0.53, "Y": -1.26, "H": 0.45}, "Y's_neighbours_Å": "H 1.02, H 1.02, H 1.02", "gap_at_Γ_eV": {"r²SCAN+rVV10": 1.28, "PBE0-D3(BJ)": 2.37}}, "top": {"distances_Å": {"M–X": 4.28, "M–Y": 1.84, "Y–H": 2.3, "X–H": 1.48}, "Bader_charges": {"M": 1.29, "X": -0.21, "Y": -1.31, "H": 0.01}, "gap_at_Γ_eV": {"r²SCAN+rVV10": 1.3, "PBE0-D3(BJ)": 2.39}}, "products": {"distances_Å": {"M–X": 4.01, "M–Y": 1.83, "Y–H": 4.4, "X–H": 1.49}, "Bader_charges": {"M": 1.3, "X": -0.12, "Y": -1.32, "H": -0.08}, "Y's_neighbours_Å": "H 1.02, H 1.02, Ge 1.83", "gap_at_Γ_eV": {"r²SCAN+rVV10": 1.31, "PBE0-D3(BJ)": 2.39}}, "atoms_about_M_at_the_top_Å": "Ge(M) 0.00 0.00 0.00; N(Y) -1.66 0.42 -0.67; Se 0.82 2.22 -0.17; Se 1.25 -1.41 -1.45; H -2.14 1.05 -0.03; Se 0.08 -1.21 2.06; H -2.26 -0.38 -0.84; H(H) -1.47 1.03 -2.88; Ge 0.55 -0.71 -3.63; Se(X) -1.67 0.02 -3.95", "rates": {"25 °C": {"log10_prefactor_per_s": 15.2, "log10_rate_once_there_per_s": 1.7, "log10_rate_at_1_bar_per_s": 1.4, "its_range_over_the_methods": [-1.6, 1.4], "free_energy_of_reaction_eV": 0.57}, "400 °C": {"log10_prefactor_per_s": 13.9, "log10_rate_once_there_per_s": 8.0, "log10_rate_at_1_bar_per_s": 4.0, "its_range_over_the_methods": [2.5, 4.0], "free_energy_of_reaction_eV": 1.1}, "900 °C": {"log10_prefactor_per_s": 13.6, "log10_rate_once_there_per_s": 10.2, "log10_rate_at_1_bar_per_s": 5.0, "its_range_over_the_methods": [4.1, 5.0], "free_energy_of_reaction_eV": 1.75}}}, "doubts": ["Some of these results are doubtful; see the notes after them."], "notes_on_the_results": {"doubts": ["The path's stretches weren't all joined by saddles' own descents, so it may have a further hump."]}}, {"cell": 2, "atoms_M_and_X": [30, 85], "chosen_for": "a low top", "outcome": "The path has one saddle. The products' lowest form is 0.09 eV under the path's own end.", "over_the_free_gas_and_the_bare_film_eV": {"before the top": {"r²SCAN+rVV10": -0.42, "r²SCAN": -0.18, "rev-vdW-DF2": -0.37, "PBE0-D3(BJ)": -0.43}, "top": {"r²SCAN+rVV10": 0.34, "r²SCAN": 0.56, "rev-vdW-DF2": 0.45, "PBE0-D3(BJ)": 0.32}, "products": {"r²SCAN+rVV10": 0.22, "r²SCAN": 0.45, "rev-vdW-DF2": 0.35, "PBE0-D3(BJ)": 0.2}}, "barrier_eV": {"r²SCAN+rVV10": 0.75, "r²SCAN": 0.74, "rev-vdW-DF2": 0.82, "PBE0-D3(BJ)": 0.75}, "r²SCAN+rVV10": {"zero-point_energies_to_add_eV": {"before the top": 0.11, "top": -0.05, "products": -0.03}, "top's_imaginary_wavenumber_with_the_rest_of_the_film_held_per_cm": 113, "bare_film": {"M's_neighbours_Å": "Se 2.37, Se 2.38, Se 2.38, Se 2.40", "X's_neighbours_Å": "Ge 2.37, Ge 2.38", "angles_at_X_from_M_degrees": [101], "distances_Å": {"M–X": 2.37}, "Bader_charges": {"M": 0.97, "X": -0.48}, "gap_at_Γ_eV": {"r²SCAN+rVV10": 1.28, "PBE0-D3(BJ)": 2.39}}, "before the top": {"distances_Å": {"M–X": 2.43, "M–Y": 2.21, "Y–H": 1.02, "X–H": 3.29}, "Bader_charges": {"M": 1.14, "X": -0.5, "Y": -1.27, "H": 0.44}, "Y's_neighbours_Å": "H 1.02, H 1.02, H 1.03, Ge 2.21", "gap_at_Γ_eV": {"r²SCAN+rVV10": 1.28, "PBE0-D3(BJ)": 2.38}}, "top": {"distances_Å": {"M–X": 4.01, "M–Y": 1.82, "Y–H": 2.82, "X–H": 1.48}, "Bader_charges": {"M": 1.33, "X": -0.14, "Y": -1.31, "H": -0.06}, "gap_at_Γ_eV": {"r²SCAN+rVV10": 1.25, "PBE0-D3(BJ)": 2.36}}, "products": {"distances_Å": {"M–X": 3.92, "M–Y": 1.82, "Y–H": 4.46, "X–H": 1.48}, "Bader_charges": {"M": 1.32, "X": -0.11, "Y": -1.32, "H": -0.07}, "Y's_neighbours_Å": "H 1.02, H 1.02, Ge 1.82", "gap_at_Γ_eV": {"r²SCAN+rVV10": 1.23, "PBE0-D3(BJ)": 2.34}}, "atoms_about_M_at_the_top_Å": "Ge(M) 0.00 0.00 0.00; N(Y) 1.05 0.00 -1.49; H 0.46 -0.18 -2.30; Se 0.49 1.70 1.58; Se -2.24 0.57 -0.54; Se -0.08 -2.14 1.09; H 1.76 -0.74 -1.47; Ge -1.88 1.72 1.54; Se(X) 3.88 1.03 0.05; H(H) 3.80 0.62 -1.37; Ge 3.26 3.18 -0.73", "rates": {"25 °C": {"log10_prefactor_per_s": 15.5, "log10_rate_once_there_per_s": 2.8, "log10_rate_at_1_bar_per_s": 0.5, "its_range_over_the_methods": [-3.3, 0.8], "free_energy_of_reaction_eV": 0.59}, "400 °C": {"log10_prefactor_per_s": 14.3, "log10_rate_once_there_per_s": 8.7, "log10_rate_at_1_bar_per_s": 3.3, "its_range_over_the_methods": [1.6, 3.4], "free_energy_of_reaction_eV": 1.11}, "900 °C": {"log10_prefactor_per_s": 14.0, "log10_rate_once_there_per_s": 10.8, "log10_rate_at_1_bar_per_s": 4.5, "its_range_over_the_methods": [3.5, 4.6], "free_energy_of_reaction_eV": 1.73}}}, "doubts": ["Some of these results are doubtful; see the notes after them."], "notes_on_the_results": {"doubts": ["The path's stretches weren't all joined by saddles' own descents, so it may have a further hump."]}}, {"cell": 2, "atoms_M_and_X": [34, 51], "chosen_for": "being typical", "outcome": "The path has one saddle. The barrier counts from another minimum of the molecule's, which lies 0.10 eV under the path's start. The products' lowest form is 0.17 eV under the path's own end.", "over_the_free_gas_and_the_bare_film_eV": {"before the top": {"r²SCAN+rVV10": -0.52, "r²SCAN": -0.31, "rev-vdW-DF2": -0.51, "PBE0-D3(BJ)": -0.52}, "top": {"r²SCAN+rVV10": 0.99, "r²SCAN": 1.22, "rev-vdW-DF2": 0.99, "PBE0-D3(BJ)": 0.96}, "products": {"r²SCAN+rVV10": 0.8, "r²SCAN": 1.03, "rev-vdW-DF2": 0.79, "PBE0-D3(BJ)": 0.76}}, "barrier_eV": {"r²SCAN+rVV10": 1.5, "r²SCAN": 1.53, "rev-vdW-DF2": 1.5, "PBE0-D3(BJ)": 1.48}, "r²SCAN+rVV10": {"zero-point_energies_to_add_eV": {"before the top": 0.04, "top": -0.04, "products": -0.02}, "top's_imaginary_wavenumber_with_the_rest_of_the_film_held_per_cm": 194, "bare_film": {"M's_neighbours_Å": "Se 2.37, Se 2.38, Se 2.38, Se 2.39", "X's_neighbours_Å": "Ge 2.37, Ge 2.38", "angles_at_X_from_M_degrees": [80], "distances_Å": {"M–X": 2.38}, "Bader_charges": {"M": 1.0, "X": -0.5}, "gap_at_Γ_eV": {"r²SCAN+rVV10": 1.28, "PBE0-D3(BJ)": 2.39}}, "before the top": {"distances_Å": {"M–X": 2.38, "M–Y": 3.32, "Y–H": 1.02, "X–H": 3.54}, "Bader_charges": {"M": 1.02, "X": -0.51, "Y": -1.19, "H": 0.4}, "Y's_neighbours_Å": "H 1.02, H 1.02, H 1.02", "gap_at_Γ_eV": {"r²SCAN+rVV10": 1.28, "PBE0-D3(BJ)": 2.41}}, "top": {"distances_Å": {"M–X": 3.67, "M–Y": 1.84, "Y–H": 2.26, "X–H": 1.48}, "Bader_charges": {"M": 1.31, "X": -0.17, "Y": -1.33, "H": -0.03}, "gap_at_Γ_eV": {"r²SCAN+rVV10": 1.28, "PBE0-D3(BJ)": 2.4}}, "products": {"distances_Å": {"M–X": 3.35, "M–Y": 1.85, "Y–H": 4.34, "X–H": 1.49}, "Bader_charges": {"M": 1.31, "X": -0.12, "Y": -1.32, "H": -0.05}, "Y's_neighbours_Å": "H 1.02, H 1.02, Ge 1.85", "gap_at_Γ_eV": {"r²SCAN+rVV10": 1.27, "PBE0-D3(BJ)": 2.39}}, "atoms_about_M_at_the_top_Å": "Ge(M) 0.00 0.00 0.00; N(Y) 1.21 1.38 0.17; Se 0.70 -1.43 1.74; Se -2.25 0.76 -0.14; H 1.56 1.41 1.12; Se 0.43 -1.45 -1.86; H 0.87 2.31 -0.09; H(H) 1.00 1.13 -2.07; Ge -1.83 2.17 -2.03; Se(X) 0.36 2.11 -2.98", "rates": {"25 °C": {"log10_prefactor_per_s": 12.8, "log10_rate_once_there_per_s": -12.6, "log10_rate_at_1_bar_per_s": -12.6, "its_range_over_the_methods": [-14.5, -12.2], "free_energy_of_reaction_eV": 1.21}, "400 °C": {"log10_prefactor_per_s": 11.8, "log10_rate_once_there_per_s": 0.5, "log10_rate_at_1_bar_per_s": -1.7, "its_range_over_the_methods": [-3.4, -1.5], "free_energy_of_reaction_eV": 1.78}, "900 °C": {"log10_prefactor_per_s": 11.4, "log10_rate_once_there_per_s": 5.0, "log10_rate_at_1_bar_per_s": 1.6, "its_range_over_the_methods": [0.6, 1.7], "free_energy_of_reaction_eV": 2.47}}}, "doubts": ["Some of these results are doubtful; see the notes after them."], "notes_on_the_results": {"doubts": ["The path's stretches weren't all joined by saddles' own descents, so it may have a further hump.", "The path's own end is only 0.02 eV under its top, so the way on to the products' lowest form may pass higher."]}}, {"cell": 3, "atoms_M_and_X": [17, 52], "chosen_for": "being typical", "outcome": "The path has 2 saddles. The barrier counts from another minimum of the molecule's, which lies 0.77 eV under the path's start. The products' lowest form is 0.44 eV under the path's own end.", "over_the_free_gas_and_the_bare_film_eV": {"before the top": {"r²SCAN+rVV10": -0.4, "r²SCAN": -0.19, "rev-vdW-DF2": -0.39, "PBE0-D3(BJ)": -0.41}, "top": {"r²SCAN+rVV10": 1.44, "r²SCAN": 1.66, "rev-vdW-DF2": 1.41, "PBE0-D3(BJ)": 1.47}, "products": {"r²SCAN+rVV10": 0.91, "r²SCAN": 1.15, "rev-vdW-DF2": 0.96, "PBE0-D3(BJ)": 0.87}}, "barrier_eV": {"r²SCAN+rVV10": 1.84, "r²SCAN": 1.85, "rev-vdW-DF2": 1.8, "PBE0-D3(BJ)": 1.87}, "r²SCAN+rVV10": {"zero-point_energies_to_add_eV": {"before the top": 0.03, "top": -0.03, "products": -0.04}, "top's_imaginary_wavenumber_with_the_rest_of_the_film_held_per_cm": 159, "each_step's_start,_saddle_and_end_over_the_path's_start,_at_the_search's_settings,_eV": [[0.0, 0.6, 0.2], [0.2, 1.06, 0.98]], "bare_film": {"M's_neighbours_Å": "Se 2.34, Se 2.35, Se 2.40, Se 2.41", "X's_neighbours_Å": "Ge 2.36, Ge 2.40", "angles_at_X_from_M_degrees": [101], "distances_Å": {"M–X": 2.4}, "Bader_charges": {"M": 0.99, "X": -0.55}, "gap_at_Γ_eV": {"r²SCAN+rVV10": 1.04, "PBE0-D3(BJ)": 2.25}}, "before the top": {"distances_Å": {"M–X": 2.4, "M–Y": 5.18, "Y–H": 1.02, "X–H": 3.46}, "Bader_charges": {"M": 0.99, "X": -0.55, "Y": -1.2, "H": 0.41}, "Y's_neighbours_Å": "H 1.02, H 1.02, H 1.02", "gap_at_Γ_eV": {"r²SCAN+rVV10": 1.02, "PBE0-D3(BJ)": 2.23}}, "top": {"distances_Å": {"M–X": 4.43, "M–Y": 1.85, "Y–H": 2.25, "X–H": 1.48}, "Bader_charges": {"M": 1.27, "X": -0.19, "Y": -1.32, "H": -0.02}, "gap_at_Γ_eV": {"r²SCAN+rVV10": 1.08, "PBE0-D3(BJ)": 2.28}}, "products": {"distances_Å": {"M–X": 3.97, "M–Y": 1.85, "Y–H": 3.54, "X–H": 1.49}, "Bader_charges": {"M": 1.3, "X": -0.24, "Y": -1.34, "H": -0.02}, "Y's_neighbours_Å": "H 1.02, H 1.02, Ge 1.85", "gap_at_Γ_eV": {"r²SCAN+rVV10": 1.05, "PBE0-D3(BJ)": 2.28}}, "atoms_about_M_at_the_top_Å": "Ge(M) 0.00 0.00 0.00; N(Y) 0.25 -1.41 1.17; H 0.77 -1.02 1.97; Se -2.21 0.82 -0.08; Se 0.30 -0.09 -2.36; H -0.65 -1.71 1.53; Se 1.93 1.22 0.77; H(H) 0.14 -3.66 1.19; Se(X) -0.63 -4.38 0.15; Ge -2.70 -3.73 1.16", "rates": {"25 °C": {"log10_prefactor_per_s": 12.3, "log10_rate_once_there_per_s": -18.7, "log10_rate_at_1_bar_per_s": -18.9, "its_range_over_the_methods": [-22.1, -18.3], "free_energy_of_reaction_eV": 1.31}, "400 °C": {"log10_prefactor_per_s": 11.3, "log10_rate_once_there_per_s": -2.4, "log10_rate_at_1_bar_per_s": -5.2, "its_range_over_the_methods": [-6.8, -5.0], "free_energy_of_reaction_eV": 1.86}, "900 °C": {"log10_prefactor_per_s": 11.0, "log10_rate_once_there_per_s": 3.1, "log10_rate_at_1_bar_per_s": -0.4, "its_range_over_the_methods": [-1.4, -0.3], "free_energy_of_reaction_eV": 2.53}}}, "doubts": ["Some of these results are doubtful; see the notes after them."], "notes_on_the_results": {"doubts": ["The path's own end is only 0.09 eV under its top, so the way on to the products' lowest form may pass higher."]}}, {"cell": 3, "atoms_M_and_X": [18, 79], "chosen_for": "being typical", "outcome": "The path has 2 saddles. The barrier counts from another minimum of the molecule's, which lies 0.20 eV under the path's start.", "over_the_free_gas_and_the_bare_film_eV": {"before the top": {"r²SCAN+rVV10": -0.14, "r²SCAN": 0.09, "rev-vdW-DF2": -0.08, "PBE0-D3(BJ)": -0.16}, "top": {"r²SCAN+rVV10": 1.17, "r²SCAN": 1.42, "rev-vdW-DF2": 1.04, "PBE0-D3(BJ)": 1.24}, "products": {"r²SCAN+rVV10": 0.76, "r²SCAN": 1.0, "rev-vdW-DF2": 0.72, "PBE0-D3(BJ)": 0.79}}, "barrier_eV": {"r²SCAN+rVV10": 1.31, "r²SCAN": 1.33, "rev-vdW-DF2": 1.12, "PBE0-D3(BJ)": 1.4}, "r²SCAN+rVV10": {"zero-point_energies_to_add_eV": {"before the top": 0.08, "top": -0.05, "products": -0.05}, "top's_imaginary_wavenumber_with_the_rest_of_the_film_held_per_cm": 383, "each_step's_start,_saddle_and_end_over_the_path's_start,_at_the_search's_settings,_eV": [[0.0, 0.53, 0.38], [0.38, 1.09, 0.68]], "bare_film": {"M's_neighbours_Å": "Se 2.35, Se 2.37, Se 2.37, Se 2.38", "X's_neighbours_Å": "Ge 2.35, Ge 2.36", "angles_at_X_from_M_degrees": [107], "distances_Å": {"M–X": 2.35}, "Bader_charges": {"M": 0.99, "X": -0.47}, "gap_at_Γ_eV": {"r²SCAN+rVV10": 1.04, "PBE0-D3(BJ)": 2.25}}, "before the top": {"distances_Å": {"M–X": 2.35, "M–Y": 4.44, "Y–H": 1.02, "X–H": 5.49}, "Bader_charges": {"M": 0.98, "X": -0.47, "Y": -1.23, "H": 0.41}, "Y's_neighbours_Å": "H 1.02, H 1.02, H 1.02", "gap_at_Γ_eV": {"r²SCAN+rVV10": 1.07, "PBE0-D3(BJ)": 2.29}}, "top": {"distances_Å": {"M–X": 3.54, "M–Y": 1.89, "Y–H": 1.54, "X–H": 1.58}, "Bader_charges": {"M": 1.24, "X": -0.42, "Y": -1.31, "H": 0.21}, "gap_at_Γ_eV": {"r²SCAN+rVV10": 0.98, "PBE0-D3(BJ)": 2.19}}, "products": {"distances_Å": {"M–X": 3.56, "M–Y": 1.86, "Y–H": 3.69, "X–H": 1.55}, "Bader_charges": {"M": 1.27, "X": -0.35, "Y": -1.33, "H": 0.06}, "Y's_neighbours_Å": "H 1.02, H 1.03, Ge 1.86", "gap_at_Γ_eV": {"r²SCAN+rVV10": 1.24, "PBE0-D3(BJ)": 2.45}}, "atoms_about_M_at_the_top_Å": "Ge(M) 0.00 0.00 0.00; N(Y) -1.33 -0.05 1.35; Se -1.08 1.39 -1.59; Se 0.26 -2.07 -1.18; Se 1.94 0.42 1.36; H -0.93 0.33 2.21; H -2.12 0.55 1.10; H(H) -1.25 -1.57 1.60; Se(X) -0.52 -2.94 1.90; Se -3.97 -1.74 2.18; Ge -0.78 -2.51 4.18", "rates": {"25 °C": {"log10_prefactor_per_s": 14.7, "log10_rate_once_there_per_s": -7.4, "log10_rate_at_1_bar_per_s": -13.7, "its_range_over_the_methods": [-17.9, -11.6], "free_energy_of_reaction_eV": 1.14}, "400 °C": {"log10_prefactor_per_s": 13.3, "log10_rate_once_there_per_s": 3.5, "log10_rate_at_1_bar_per_s": -3.4, "its_range_over_the_methods": [-5.3, -2.4], "free_energy_of_reaction_eV": 1.72}, "900 °C": {"log10_prefactor_per_s": 12.9, "log10_rate_once_there_per_s": 7.3, "log10_rate_at_1_bar_per_s": 0.4, "its_range_over_the_methods": [-0.7, 0.9], "free_energy_of_reaction_eV": 2.43}}}}, {"cell": 3, "atoms_M_and_X": [33, 65], "chosen_for": "low products", "outcome": "The path has 2 saddles. The barrier counts from another minimum of the molecule's, which lies 0.26 eV under the path's start. The molecule rests on another atom than M, and the barrier includes its move from there, where it may split more easily.", "over_the_free_gas_and_the_bare_film_eV": {"before the top": {"r²SCAN+rVV10": 0.02, "r²SCAN": 0.23, "rev-vdW-DF2": 0.04, "PBE0-D3(BJ)": 0.01}, "top": {"r²SCAN+rVV10": 0.53, "r²SCAN": 0.76, "rev-vdW-DF2": 0.45, "PBE0-D3(BJ)": 0.65}, "products": {"r²SCAN+rVV10": 0.0, "r²SCAN": 0.22, "rev-vdW-DF2": 0.11, "PBE0-D3(BJ)": 0.0}}, "barrier_eV": {"r²SCAN+rVV10": 0.51, "r²SCAN": 0.53, "rev-vdW-DF2": 0.41, "PBE0-D3(BJ)": 0.64}, "r²SCAN+rVV10": {"zero-point_energies_to_add_eV": {"before the top": 0.12, "top": 0.1, "products": -0.02}, "top's_imaginary_wavenumber_with_the_rest_of_the_film_held_per_cm": 34, "each_step's_start,_saddle_and_end_over_the_path's_start,_at_the_search's_settings,_eV": [[0.0, 0.25, -0.1], [-0.29, -0.17, -0.24]], "bare_film": {"M's_neighbours_Å": "Se 2.35, Se 2.39, Se 2.40, Se 2.44", "X's_neighbours_Å": "Se 2.31, Ge 2.40", "angles_at_X_from_M_degrees": [108], "distances_Å": {"M–X": 2.4}, "Bader_charges": {"M": 0.94, "X": -0.17}, "gap_at_Γ_eV": {"r²SCAN+rVV10": 1.04, "PBE0-D3(BJ)": 2.25}}, "before the top": {"distances_Å": {"M–X": 2.4, "M–Y": 4.02, "Y–H": 1.02, "X–H": 3.32}, "Bader_charges": {"M": 0.92, "X": -0.2, "Y": -1.26, "H": 0.44}, "Y's_neighbours_Å": "H 1.02, H 1.02, H 1.03, Ge 2.14", "other_bonds_changed": {"made": {"Ge–N(Y)": 1}}, "gap_at_Γ_eV": {"r²SCAN+rVV10": 1.07, "PBE0-D3(BJ)": 2.28}}, "top": {"distances_Å": {"M–X": 3.2, "M–Y": 2.01, "Y–H": 1.03, "X–H": 2.86}, "Bader_charges": {"M": 1.16, "X": -0.32, "Y": -1.3, "H": 0.47}, "gap_at_Γ_eV": {"r²SCAN+rVV10": 1.0, "PBE0-D3(BJ)": 2.16}}, "products": {"distances_Å": {"M–X": 5.29, "M–Y": 1.82, "Y–H": 2.53, "X–H": 1.48}, "Bader_charges": {"M": 1.3, "X": 0.1, "Y": -1.34, "H": -0.04}, "Y's_neighbours_Å": "H 1.02, H 1.03, Ge 1.82", "gap_at_Γ_eV": {"r²SCAN+rVV10": 1.04, "PBE0-D3(BJ)": 2.25}}, "atoms_about_M_at_the_top_Å": "Ge(M) 0.00 0.00 0.00; N(Y) -1.54 -1.05 0.75; Se 0.49 2.31 -0.15; Se 0.77 -1.36 -1.78; Se 1.52 -1.02 1.70; H -2.30 -1.06 0.05; H -1.25 -2.03 0.97; H(H) -1.91 -0.62 1.61; Se(X) -2.74 1.64 0.06; Se -3.87 1.94 -1.91; Se -2.52 -1.78 4.24", "rates": {"25 °C": {"log10_prefactor_per_s": 13.0, "log10_rate_once_there_per_s": 4.3, "log10_rate_at_1_bar_per_s": -5.5, "its_range_over_the_methods": [-9.4, -4.0], "free_energy_of_reaction_eV": 0.4}, "400 °C": {"log10_prefactor_per_s": 12.8, "log10_rate_once_there_per_s": 8.9, "log10_rate_at_1_bar_per_s": 0.2, "its_range_over_the_methods": [-1.5, 0.8], "free_energy_of_reaction_eV": 0.94}, "900 °C": {"log10_prefactor_per_s": 12.7, "log10_rate_once_there_per_s": 10.5, "log10_rate_at_1_bar_per_s": 2.3, "its_range_over_the_methods": [1.3, 2.7], "free_energy_of_reaction_eV": 1.61}}}, "doubts": ["Some of these results are doubtful; see the notes after them."], "notes_on_the_results": {"doubts": ["The path's stretches weren't all joined by saddles' own descents, so it may have a further hump."]}}], "run_times": ["r²SCAN+rVV10 relaxation of the film alone, in VASP, 3 runs (102 atoms): 829 to 2,407 s each on 16 vCPUs (Intel Xeon).", "a search for the reaction's paths with the learned potential PET-MAD and D3(BJ), 3 runs (106 atoms): 5,508 to 6,584 s each on 8 vCPUs (Intel Xeon).", "r²SCAN+rVV10 search for the saddle and its two sides, in VASP, with the learned potential PET-MAD choosing the steps, 7 runs (106 atoms): 9,304 to 29,048 s each on 16 vCPUs (AMD EPYC, Intel Xeon).", "r²SCAN+rVV10 relaxation of the products, in VASP, with the learned potential PET-MAD choosing the steps, 7 runs (106 atoms): 768 to 2,262 s each on 16 vCPUs (AMD EPYC, Intel Xeon).", "r²SCAN+rVV10 relaxation of the film once the gas is taken out, in VASP, with the learned potential PET-MAD choosing the steps, 7 runs (102 atoms): 1,020 to 1,699 s each on 16 vCPUs (AMD EPYC, Intel Xeon).", "a search for the molecule's other poses with the learned potential PET-MAD and D3(BJ), 6 runs (106 atoms): 69 to 98 s each on 4 vCPUs (AMD EPYC).", "single points in r²SCAN+rVV10, then rev-vdW-DF2, then r²SCAN, then PBE0-D3(BJ), in VASP, 21 runs (4 to 106 atoms): 165 to 9,169 s each on 16 vCPUs (AMD EPYC, Intel Xeon).", "r²SCAN+rVV10 vibrations of the reacting atoms, by finite differences, in VASP, 24 runs (102 to 106 atoms): 2,342 to 9,603 s each on 16 vCPUs (AMD EPYC, Intel Xeon).", "r²SCAN+rVV10 single points with no spin, opposed spins and as a triplet, in VASP, 12 runs (106 atoms): 1,407 to 4,144 s each on 16 vCPUs (AMD EPYC, Intel Xeon).", "r²SCAN+rVV10 relaxation of the intact molecule, in VASP, with the learned potential PET-MAD choosing the steps, 2 runs (106 atoms): 366 to 1,645 s each on 16 vCPUs (AMD EPYC).", "r²SCAN+rVV10 relaxation and vibrations of the free gas, in VASP (4 atoms): 650 s on 16 vCPUs (Intel Xeon)."]}